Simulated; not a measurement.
{"formula": "CaLaAl3O7", "space_group": "Cmm2", "property": "surface energy and band edges", "of": {"face": "(0 1 0)", "terminations": ["2 O, with AlO at 0.17 Å beneath it as cut", "Ca2Al2O4, with 2 O at 1.39 Å beneath it as cut"]}, "method": {"name": "r²SCAN on a slab", "program": "dft"}, "notes": ["The slab's two sides differ, so its energy and stress are their means, and any pair of numbers is in the order of the terminations.", "The slab is bare and stoichiometric. A learned potential (PET-OMat) chose its cut.", "The remaining notes are on the crystal's structure and ground state.", "The gap in r²SCAN is typically 20 to 30% too narrow, by our tests."], "caution": "Some of these results are doubtful; see the notes after them.", "structure": {"cell": {"a": 10.894, "b": 11.169, "c": 5.151}, "sites": [["Ca", "4d", 0.1588, 0, 0], ["La", "4e", 0, 0.3353, 0.0237], ["Al", "4c", 0.25, 0.25, 0.5251], ["Al", "4d", 0.3523, 0, 0.5559], ["Al", "4e", 0, 0.1396, 0.4767], ["O", "2a", 0, 0, 0.3288], ["O", "2b", 0, 0.5, 0.6917], ["O", "4d", 0.3586, 0, 0.2191], ["O", "4e", 0, 0.1406, 0.813], ["O", "8f", 0.1238, 0.2151, 0.3284], ["O", "8f", 0.2126, 0.3755, 0.7154]], "relaxed_in": "r²SCAN", "starting_structure": "a calculated one from the Alexandria database", "slab": {"atoms": 72, "thickness_A": 16.8, "surface_cell": {"a": 5.15, "b": 10.89, "gamma": 90.0}}}, "values": {"mean_surface_energy_J_per_m2": null, "ionisation_energy_eV": null, "electron_affinity_eV": null}, "ground_state": {"method": "r²SCAN", "program": "dft", "energy_above_hull_meV_per_atom": 13, "magnetic_order": "none"}, "notes_on_the_results": {"notes": ["Those differ slightly, which adds to the error of any difference between the runs, and can by itself fail a check.", "As cut, the slab has an electric field inside, from a polar cut or from charge that passes between its sides, and it wasn't relaxed. Another termination of this face needn't have one. Such a field tilts a slab's levels, and makes its energy depend on its thickness. So its figures are unreliable, and none is given as a value.", "The cut breaks 10.7 Ca–O (2.46 to 2.96 Å), 5.3 Al–O (1.74 to 1.76 Å) and 5.3 La–O (2.51 to 2.60 Å) bonds per nm², for the two new faces together."], "on_the_method": {"known_error": "None applies, since it gives no value."}}, "run_times": {"this_property": ["The learned potential PET-OMat, first guess at the structure, which DFT may not use (24 atoms): 12 s on 4 vCPUs (AMD EPYC).", "The learned potential PET-OMat, screening and relaxations of candidate slabs, 6 runs (at most 128 atoms): from 1.8 min (1 face) to 14 min (14 faces) on 16 vCPUs, summing to 34 min.", "r²SCAN single point, 24 runs: from 11 s (48 atoms, 32 k-points) to 6.5 min (144 atoms, 44 k-points, cell with vacuum) on 16 vCPUs, summing to 32 min.", "r²SCAN single point, 6 runs: from 16 s (24 atoms, 45 k-points) to 50 s (48 atoms, 20 k-points) on 4 vCPUs (Intel Xeon), summing to 3.0 min.", "r²SCAN relaxation in a fixed cell, 6 runs (cell with vacuum): from 19 s (48 atoms, 8 k-points, 6 steps) to 2.9 min (144 atoms, 4 k-points, 7 steps) on 16 vCPUs, summing to 6.5 min.", "r²SCAN single point with band energies, 3 runs (cell with vacuum): from 37 s (72 atoms, 8 k-points, bands at 18 k-points) to 4.2 min (144 atoms, 4 k-points, bands at 12 k-points) on 16 vCPUs, summing to 6.2 min.", "r²SCAN single point with band energies, 2 runs (24 atoms, bands at 1 k-point): 13 s (16 k-points) and 22 s (36 k-points) on 4 vCPUs (Intel Xeon).", "HSE06 single point with band energies (24 atoms, 16 k-points, bands at 1 k-point): 24 s on 16 vCPUs (AMD EPYC).", "HSE06 single point (96 atoms, 4 k-points, cell with vacuum): 2.8 min on 16 vCPUs (AMD EPYC).", "r²SCAN single point, 2 runs (72 atoms, cell with vacuum): 73 s (9 k-points) and 8.3 min (49 k-points) on 16 vCPUs.", "Together these used 25 vCPU-hours.", "These runs were for 8 cuts of its faces together."]}}